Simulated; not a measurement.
{"formula": "C16H22O14P4Pr2", "space_group": "P-1", "property": "orbital make-up of the electronic states", "method": {"name": "r²SCAN+rVV10, with Löwdin's projections of the states", "program": "our DFT code", "known_error": "In our tests on 61 crystals, our DFT code and VASP agreed within 0.05 eV on a centre and 1 point on a share nine times in ten, but another choice of orbitals often changes a share by 10 to 60% of itself, and typically moves a centre by 0.1 eV, or by 0.3 for an early metal's d and 0.7 for a metal's p."}, "notes": ["Our DFT code projects the states on free atoms' orbitals, made orthogonal by Löwdin's method, and our own script averages over energy, so counts and shares are approximate.", "A shell's centre is the mean energy of the middle 80% of its filled states, over all its element's atoms, and its marks are the means around their 10% and 90% points. Its count includes its share of the bonds, so a formally empty shell has one too.", "What a shell has below the lowest energy that is counted, as in the 2s bands of N, O and F, is left out, so its count can be short.", "Energies are from the valence-band top, and states are counted down to −12 eV. A shell may have gaps between its marks, so its centre is a mean and needn't be a level. Weight in a distant band can pull a mark far out, and the centre too.", "The shares of the highest filled and the lowest empty state are means over any states that are degenerate with them. Those within 0.3 eV can differ, since a flatter band nearby can outweigh that state.", "The rest of the states lies in shells that aren't named, such as most elements' outer s, or in no orbital, as between the atoms. Most metals' empty p shells aren't projected on, so their neighbours' counts and shares take in part of that weight.", "The d shell of Pr is wide enough to take in part of the neighbours' states, so its weight in the filled states can be too high.", "The remaining notes are on the crystal's structure and ground state.", "Pr is calculated as trivalent, with its 4f electrons held in the core, so their moment and levels are left out. Its PAW file is pslibrary's, regenerated with an added f projector that was set by agreement with VASP.", "Pr's filled 4f level can really lie above the anions' bands, and narrow the gap greatly.", "The gap in r²SCAN+rVV10 is usually too narrow, unless a real 4f level lies inside it."], "values": {"filled_shells": {"Pr 5d": {"electrons_per_atom": 1.1, "centre_eV": -4.05, "lower_mark_eV": -6.8, "upper_mark_eV": -1.9}, "H 1s": {"electrons_per_atom": 0.6, "centre_eV": -5.8, "lower_mark_eV": -9.7, "upper_mark_eV": -2.8}, "C 2p": {"electrons_per_atom": 3.0, "centre_eV": -4.51, "lower_mark_eV": -8.9, "upper_mark_eV": -0.9}, "P 3p": {"electrons_per_atom": 1.3, "centre_eV": -5.67, "lower_mark_eV": -8.6, "upper_mark_eV": -3.4}, "O 2p": {"electrons_per_atom": 5.0, "centre_eV": -3.5, "lower_mark_eV": -7.2, "upper_mark_eV": -1.6}}, "shares_within_0.3_eV_of_the_valence_band_top_percent": {"C 2p": 82, "O 2p": 10, "H 1s": 3, "P 3p": 2, "the rest": 3}, "shares_within_0.3_eV_of_the_conduction_band_bottom_percent": {"C 2p": 86, "H 1s": 3, "P 3p": 1, "Pr 5d": 1, "O 2p": 1, "the rest": 9}, "shares_of_the_highest_filled_state_percent": {"C 2p": 84, "O 2p": 9, "H 1s": 3, "P 3p": 2, "the rest": 3}, "shares_of_the_lowest_empty_state_percent": {"C 2p": 85, "H 1s": 3, "Pr 5d": 1, "O 2p": 1, "P 3p": 1, "the rest": 10}}, "structure": {"cell": {"a": 5.63, "b": 9.496, "c": 11.559, "alpha": 73.36, "beta": 80.06, "gamma": 77.74}, "sites": [["Pr", "2i", 0.1531, 0.1808, 0.4865], ["H", "2i", 0.1021, 0.6845, 0.1999], ["H", "2i", 0.1613, 0.7194, 0.8542], ["H", "2i", 0.1947, 0.2326, 0.838], ["H", "2i", 0.2165, 0.0363, 0.1557], ["H", "2i", 0.3338, 0.4735, 0.1227], ["H", "2i", 0.3307, 0.6943, 0.3663], ["H", "2i", 0.3502, 0.858, 0.3613], ["H", "2i", 0.3941, 0.338, 0.9625], ["H", "2i", 0.4316, 0.8862, 0.016], ["H", "2i", 0.439, 0.7611, 0.8718], ["H", "2i", 0.4783, 0.5679, 0.6705], ["C", "2i", 0.0331, 0.4209, 0.9109], ["C", "2i", 0.0705, 0.3394, 0.8145], ["C", "2i", 0.12, 0.0213, 0.0876], ["C", "2i", 0.1254, 0.9137, 0.9192], ["C", "2i", 0.1875, 0.485, 0.0687], ["C", "2i", 0.22, 0.408, 0.9801], ["C", "2i", 0.2415, 0.9366, 0.0081], ["C", "2i", 0.2595, 0.812, 0.8418], ["P", "2i", 0.1934, 0.4457, 0.6695], ["P", "2i", 0.3251, 0.874, 0.6784], ["O", "2i", 0.041, 0.5993, 0.6394], ["O", "2i", 0.0861, 0.9241, 0.6183], ["O", "2i", 0.2225, 0.3522, 0.5809], ["O", "2i", 0.234, 0.7905, 0.3731], ["O", "2i", 0.4673, 0.0054, 0.6325], ["O", "2i", 0.4612, 0.4602, 0.687], ["O", "2i", 0.4896, 0.7384, 0.6435]], "relaxed_in": "r²SCAN+rVV10", "starting_structure": "a measured one from the Crystallography Open Database"}, "ground_state": {"method": "r²SCAN+rVV10", "program": "our DFT code", "energy_above_hull_meV_per_atom": 95, "magnetic_order_without_4f_moments": "none"}, "run_times": {"this_property": ["Our DFT code, r²SCAN+rVV10 single point with density of states (58 atoms, 45 k-points, 350-point k-mesh for the density of states): 2.4 min on 16 vCPUs (AMD EPYC)."]}}